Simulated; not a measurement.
{"formula": "Y2ScZr3N6", "space_group": "C2/m", "property": "plasma frequency and Fermi velocity", "method": {"name": "r²SCAN", "program": "The DFT code and BoltzTraP2 26.3.1", "known_error": "In our tests on 28 metals, its plasma frequencies missed the measured ones by 13% in the median and were mostly too high, most of all in the magnets Fe and FeSn, at 1.7 and 2.6 times the measured."}, "notes": ["BoltzTraP2 interpolated the bands from 1098 irreducible k-points. The sums over the Fermi surface are at 300 K, without spin–orbit coupling. The plasma frequency is Drude's, unscreened. All electrons are taken to have one mean free path λ, which isn't calculated. Correlations that make electrons heavier are left out."], "structure": {"cell": {"a": 5.701, "b": 9.876, "c": 5.736, "beta": 109.35}, "sites": [["Y", "4g", 0, 0.3332, 0], ["Sc", "2a", 0, 0, 0], ["Zr", "2d", 0, 0.5, 0.5], ["Zr", "4h", 0, 0.1647, 0.5], ["N", "4i", 0.2374, 0, 0.737], ["N", "8j", 0.2498, 0.1623, 0.2628]], "relaxed_in": "r²SCAN", "starting_structure": "a calculated one from the Alexandria database"}, "values": {"plasma_frequency_eV": 5.86, "rms_fermi_velocity_1e5_m_per_s": 8.35, "resistivity_times_mean_free_path_1e-16_ohm_m2": 12.4, "lowest_plasma_frequency_eV": 5.71, "highest_plasma_frequency_eV": 6.01, "resistivity_times_mean_free_path_along_best_axis_1e-16_ohm_m2": 11.8, "resistivity_times_mean_free_path_along_worst_axis_1e-16_ohm_m2": 12.9}, "ground_state": {"method": "r²SCAN", "program": "dft", "energy_above_hull_meV_per_atom": 21, "magnetic_order": "none"}, "notes_on_the_results": {"notes": ["The plasma frequency is 6.01 eV at 7° from the normal to the ab plane, 5.85 at 7° from a and 5.71 along b, with a root mean square of 5.86. On their own k-mesh, these sums have 0.24 states per eV and atom at the Fermi level.", "The resistivity times λ is 11.8 × 10⁻¹⁶ Ω m² at 2° from the normal to the ab plane, 12.6 at 2° from a and 12.9 along b, with a harmonic mean of 12.4."]}, "run_times": {"this_property": ["r²SCAN single point with band energies, 5 runs (12 atoms, 288 k-points): from 15 s (bands at 150 k-points) to 23 s (bands at 1,098 k-points) on 16 vCPUs (AMD EPYC), summing to 95 s.", "BoltzTraP2, band interpolation and Boltzmann transport, 3 runs (12 atoms, 5 bands): from 10 s (150 irreducible k-points) to 14 s (1,098 irreducible k-points) on 4 vCPUs (AMD EPYC), summing to 36 s.", "Together these used 28 vCPU-minutes."]}}